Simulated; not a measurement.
{"formula": "VB", "space_group": "Cmcm", "property": "lattice thermal conductivity", "of": {"temperature_K": 600}, "method": {"name": "the phonons' Boltzmann equation with three-phonon, four-phonon and isotope scattering but none by electrons, and wave-like tunnelling between branches, on forces from r²SCAN", "program": "The DFT code, phono3py 4.13 and FourPhonon 1.3, with our own scripts for the force constants", "known_error": "In our test on six metals, against the lattice's part in published calculations that have the electrons' scattering, three came within 15% and three were about 2 to 4 times too high, and four carbides and nitrides that we checked for their high values were 4 to 9 times too high."}, "notes": ["The conductivity is a mean over directions, for the perfect lattice as it is at 0 K, whether or not that survives to this temperature.", "The force constants were fitted to the forces in 128 randomly displaced supercells, without the long-range forces of Born charges, which need a gap.", "In r²SCAN the crystal has no gap, or one of under 0.1 eV. Heat that electrons carry, which is most of a good metal's, is left out, and so is their scattering of phonons. In our test, InAs, InSb and black phosphorus, whose calculated gaps are under 0.1 eV, came within 13% of their measured conductivities. Cu, TiC and θ-TaN came within 15% of the lattice's part in published calculations that have that scattering, but W was 4 times as high. Al was about 2 to 3.5 times as high as published even without it.", "The strongest bonds set the cubic forces' share, which says little of a loosely held atom.", "The carriers' medians are weighted by the heat that each mode carries, and that of the free path needn't be the product of the other two. These medians follow whichever modes still carry the heat, so more scattering can raise them.", "Branches are counted from the lowest at each wavevector.", "The phonons' mesh has 4,046 wavevectors, and a listed mode's share of the heat is that of all its equivalent wavevectors together. The modes nearest Γ also stand for the longer waves that the mesh misses, so their shares, and those of the lowest frequencies, depend on the mesh.", "The grains' walls are taken to scatter every phonon.", "The heat capacity and the diffusivity too are the vibrations' alone.", "The supercells' electrons are smeared by 0.2 eV, which weakens any anomaly that comes from the Fermi surface.", "Wavevectors q are in the reciprocal axes of the conventional cell."], "caution": "Some of these results are doubtful; see the notes after them.", "values": {"conductivity_W_per_m_K": 63, "conductivity_by_axis_W_per_m_K": {"a": 64, "b": 56, "c": 70}, "isotopically_pure_conductivity_W_per_m_K": 64, "conductivity_in_100_nm_grains_W_per_m_K": 31, "lattice_thermal_diffusivity_mm2_per_s": 15, "isochoric_heat_capacity_MJ_per_m3_K": 4.1, "heat_carriers": {"median_free_path_nm": 120, "median_speed_km_per_s": 5.7, "median_lifetime_ps": 18, "percent_of_heat_capacity_that_carries_half_the_heat": 1.6}, "frequency_below_which_heat_is_carried_cm-1": {"50%": 177, "90%": 279}, "percent_of_heat_by_frequency_cm-1": {"0 to 100": 16, "100 to 150": 16, "150 to 200": 31, "200 to 250": 17, "250 to 300": 12, "300 to 350": 4, "over 350": 2}, "percent_of_heat_by_branch": {"1": 37, "2": 27, "3": 31, "4": 2, "5": 1, "6": 1, "7 to 12": 1}, "modes_that_carry_the_most_heat": [{"branch": 3, "at": "q = (0, 0, 1/17)", "equivalent_wavevectors": 2, "frequency_cm-1": 70, "speed_km_per_s": 10, "lifetime_ps": 89, "percent_of_heat": 1.7}, {"branch": 3, "at": "q = (0, 1/7, 0)", "equivalent_wavevectors": 2, "frequency_cm-1": 64, "speed_km_per_s": 11, "lifetime_ps": 83, "percent_of_heat": 1.5}, {"branch": 3, "at": "q = (0, 1/7, 1/17)", "equivalent_wavevectors": 4, "frequency_cm-1": 89, "speed_km_per_s": 9.8, "lifetime_ps": 47, "percent_of_heat": 1.3}, {"branch": 3, "at": "q = (1/17, 0, 0)", "equivalent_wavevectors": 2, "frequency_cm-1": 62, "speed_km_per_s": 9.5, "lifetime_ps": 76, "percent_of_heat": 1.2}, {"branch": 3, "at": "q = (1/17, 2/7, 1/17)", "equivalent_wavevectors": 8, "frequency_cm-1": 151, "speed_km_per_s": 9.2, "lifetime_ps": 30, "percent_of_heat": 1.1}, {"branch": 3, "at": "q = (0, 2/7, 2/17)", "equivalent_wavevectors": 4, "frequency_cm-1": 172, "speed_km_per_s": 8.8, "lifetime_ps": 48, "percent_of_heat": 0.8}, {"branch": 3, "at": "q = (2/17, 2/7, 0)", "equivalent_wavevectors": 4, "frequency_cm-1": 172, "speed_km_per_s": 8.7, "lifetime_ps": 48, "percent_of_heat": 0.8}, {"branch": 3, "at": "q = (1/17, 1/7, 0)", "equivalent_wavevectors": 4, "frequency_cm-1": 90, "speed_km_per_s": 10.0, "lifetime_ps": 26, "percent_of_heat": 0.7}], "heat_capacity_weighted_anharmonic_linewidth_percent_of_frequency": 0.59, "cubic_forces_at_classical_thermal_displacements_percent_of_harmonic": 14, "four_phonon_percent_of_heat_carrying_phonons_scattering": 3, "tunnelling_percent_of_conductivity": 0}, "structure": {"cell": {"a": 3.031, "b": 8.004, "c": 2.957}, "sites": [["V", "4c", 0, 0.1476, 0.25], ["B", "4c", 0, 0.4373, 0.25]], "relaxed_in": "r²SCAN", "starting_structure": "a measured one from the Crystallography Open Database"}, "ground_state": {"method": "r²SCAN", "program": "dft", "energy_above_hull_meV_per_atom": 0, "magnetic_order": "none"}, "notes_on_the_results": {"notes": ["Its phonons live so long that scattering by electrons, which is left out, may well dominate. So the conductivity may be several times too high, and fall too fast with temperature.", "The conductivity would be 4% higher without four-phonon scattering, and 2% lower in the relaxation-time approximation.", "Our own correction for the longest sound waves, which phono3py's mesh samples poorly, gives 6% of the conductivity.", "A separate calculation of its harmonic spectrum, by frozen waves, found no imaginary mode at its own wavevectors."]}, "run_times": {"this_property": ["Drawing of randomly displaced supercells: 1 s on 4 vCPUs (Intel Xeon).", "r²SCAN single point, 112 runs: from 5 s (20 atoms, 108 k-points) to 65 s (32 atoms, 168 k-points) on 16 vCPUs, summing to 33 min.", "r²SCAN single point, 20 runs: from 10 s (16 atoms, 100 k-points) to 16 s (20 atoms, 80 k-points) on 4 vCPUs (AMD EPYC), summing to 4.1 min.", "phono3py and FourPhonon, phonon Boltzmann transport with three-phonon scattering and randomly sampled four-phonon processes, after a fit of force constants to given forces (4 atoms, 4,046 three-phonon q-points): 7.0 min on 16 vCPUs (AMD EPYC).", "Together these used 11 vCPU-hours."]}}